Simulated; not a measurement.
{"material": "amorphous SiO₂/largely crystalline HfO₂ with an oxide layer of 75% Rb and 25% Mg", "family": "dipole layers between amorphous silica and largely crystalline hafnia", "design": {"dopant": "Rb", "codopant": "Mg", "share": 25}, "added_cations_1e14_per_cm2": {"Mg": 1.81, "Rb": 5.44}, "method": "Learned potentials made this structure. NEP89 quenched the two films, and PET-MAD relaxed them, and then, with every mass set to 25 u, melted the middle of the stack at 5000 K, held it at 3200 K for 4.5 ps, cooled it to 1400 K in 9 ps and then to 100 K, and relaxed it. r²SCAN at 500 eV (PAW, Γ point, dipole correction) then relaxed it for up to 12 steps, towards 0.12 eV/Å. Atoms tagged 0 stayed where the potentials put them, and those tagged 2 moved as one body. The undoped stacks' and crystalline oxides' values were calculated beforehand in the DFT code, with the same PAW files. A threshold shift is the vacuum step of a blank, which is the same stack with a layer of HfO₂, less this stack's.", "check_against_measurements": "This method missed its check: for six elements, differences between mean shifts were 0.32 V off, where 0.25 was allowed and predicting no change gives 0.44. That supports a large change's direction, and not its size. The other quantities are unchecked. No measured shift was compared for Rb.", "limits": "There is no silicon channel, gate metal or fixed charge, and the layer was put at the interface by hand. The potentials have no explicit long-range electrostatics. PET-MAD's energies favour large dipoles more than r²SCAN's do, so it probably exaggerates differences between layers. The slab's free faces can set its gap. The melt's height is fixed by an assumed volume for each oxide, which the added thickness mostly repeats.", "note": "This is one small glass. Its step scatters from glass to glass by 0.6 to 1.2 V, depending on the layer, so only the mean of many is a prediction. A state's shares are as the DFT code divides it among the atoms, and another division would give other shares.", "zero_of_the_shifts": "The blank only adds HfO₂ to HfO₂, which should shift nothing, yet its vacuum step lies 0.26 ± 0.05 V from that of the stack with no layer, for an unknown cause. So the zero of these shifts is unsure by about that much, and those from the blank were mostly more negative than the measured ones.", "threshold_shift_of_all_cells_V": {"mean": -1.719, "standard_error": 0.12, "cells": 122, "mean_from_the_stack_with_no_layer": -1.463}, "r2SCAN": {"vacuum_step_hafnia_less_silica_eV": 1.297, "slab_gap_eV": 2.581, "highest_filled_state_shares": {"O": 0.92, "Si": 0.0, "Hf": 0.07, "Rb": 0.01, "Mg": 0.0}, "lowest_empty_state_shares": {"O": 0.7, "Si": 0.25, "Hf": 0.0, "Rb": 0.04, "Mg": 0.01}, "threshold_shift_V": -2.586, "largest_force_left_eV_per_angstrom": 0.813, "dopants": {"Mg": {"effective_coordination_number": 3.35, "oxygen_bond_angstrom": 1.895, "share_of_its_oxygens_on_Si": 0.43, "share_of_its_oxygens_on_Hf": 0.57}, "Rb": {"effective_coordination_number": 4.85, "oxygen_bond_angstrom": 2.896, "share_of_its_oxygens_on_Si": 0.48, "share_of_its_oxygens_on_Hf": 0.52}}, "Si_O_Si_bridges": 46, "oxygens_on_one_Si": 4, "O_O_bonds": 0}, "structure_from_the_learned_potentials": {"cell_angstrom": [10.5, 10.5, 29.0], "elements": "O O O Si O Si Si Si Si O O O Si O O Si O O Si O Si O O Si O Si O Si O Si O O O O O Si O O Si O Si O O O O O O Si O O O O O O O Si O Si Si Si Si O Si O O O O O Si O O O O Hf O Hf Hf O O O O O O O O O Hf Hf O O O Hf O Hf O O O O Hf O Hf O O O Hf O Hf Hf O O O O Hf Hf Hf O Hf Hf O Hf O O O Hf Hf Hf O O O Hf O Hf O O O O O O O O Hf O O O O Rb O Rb Rb Rb O Rb O Mg Rb O Mg", "tags": "1010011110010111110000110000100011111101010100100001000111101011010101002212212212222111212111222221221121112122122111121111221212211121211112221111111111111", "positions_angstrom": [[3.192, 5.547, 9.905], [8.64, 5.703, 7.521], [1.922, 9.733, 9.134], [5.654, 4.928, 6.711], [6.681, 10.021, 8.82], [5.343, 0.312, 8.56], [0.904, 3.776, 12.073], [3.784, 6.644, 10.994], [1.803, 4.943, 9.258], [6.353, 4.644, 8.157], [8.553, 8.902, 7.402], [1.751, 2.371, 12.282], [1.719, 0.686, 8.502], [8.314, 0.506, 11.79], [8.591, 5.7, 12.016], [9.502, 10.003, 11.28], [4.344, 9.568, 8.219], [0.482, 0.092, 11.691], [2.967, 1.622, 5.933], [2.766, 3.223, 5.622], [8.082, 9.222, 8.9], [2.188, 3.916, 7.99], [7.518, 8.005, 9.878], [1.774, 1.035, 11.377], [8.873, 7.211, 5.374], [7.969, 4.474, 8.368], [9.904, 9.843, 5.362], [2.728, 4.519, 6.575], [9.835, 3.349, 12.023], [0.227, 0.651, 5.903], [0.451, 7.987, 6.743], [4.494, 1.259, 5.439], [7.387, 3.099, 12.174], [9.294, 9.969, 9.664], [8.235, 4.253, 9.938], [3.146, 8.726, 8.931], [1.669, 1.586, 9.845], [7.129, 7.726, 12.51], [8.563, 2.838, 5.98], [3.174, 0.254, 11.802], [8.208, 5.837, 5.95], [4.763, 0.952, 9.931], [2.876, 1.287, 7.527], [5.689, 1.195, 12.297], [8.455, 3.114, 7.593], [5.592, 3.574, 5.846], [1.256, 4.696, 13.298], [9.53, 8.482, 6.189], [0.432, 0.506, 7.518], [6.58, 5.996, 5.903], [1.726, 0.815, 5.24], [3.294, 8.089, 10.409], [4.114, 5.325, 6.837], [0.811, 6.047, 8.529], [7.326, 1.817, 5.564], [8.716, 7.251, 12.671], [5.478, 9.284, 11.293], [4.769, 0.228, 11.393], [6.401, 7.94, 11.079], [1.43, 6.865, 7.277], [7.297, 1.473, 12.649], [1.761, 5.754, 6.126], [8.518, 4.155, 11.557], [1.096, 4.29, 10.527], [8.563, 4.352, 5.294], [3.478, 6.356, 12.522], [5.712, 1.647, 7.678], [5.418, 6.681, 10.748], [5.797, 2.002, 6.107], [9.487, 8.472, 11.795], [2.737, 7.598, 7.908], [9.898, 2.016, 5.598], [8.209, 3.086, 21.946], [9.683, 10.085, 23.331], [9.729, 3.838, 17.847], [9.685, 3.085, 23.331], [1.846, 8.335, 22.228], [6.822, 8.295, 20.007], [0.479, 4.833, 23.698], [2.959, 6.585, 21.943], [6.866, 6.42, 18.056], [5.68, 6.587, 21.749], [8.538, 1.336, 23.759], [3.287, 4.835, 23.757], [8.207, 6.588, 21.947], [4.096, 10.17, 17.962], [5.557, 3.056, 19.592], [2.913, 8.349, 17.849], [0.478, 8.336, 23.701], [9.611, 4.857, 20.136], [5.679, 10.085, 21.75], [5.407, 10.025, 19.607], [4.388, 4.793, 19.537], [0.472, 6.458, 19.637], [0.432, 3.084, 21.743], [5.727, 1.335, 23.706], [2.961, 3.085, 21.942], [8.538, 8.337, 23.76], [4.433, 3.084, 23.333], [4.349, 1.328, 19.95], [7.096, 1.336, 22.235], [3.286, 1.336, 23.756], [3.279, 4.799, 15.839], [1.594, 10.254, 18.017], [7.098, 4.836, 22.233], [8.741, 1.147, 16.621], [5.399, 6.601, 19.535], [0.414, 10.23, 19.61], [0.43, 10.084, 21.744], [6.829, 4.828, 20.159], [0.43, 6.586, 21.744], [8.539, 4.838, 23.758], [7.907, 8.29, 18.106], [7.094, 8.337, 22.236], [1.848, 4.834, 22.228], [1.689, 1.398, 20.088], [3.129, 4.832, 17.838], [3.009, 1.349, 18.474], [9.742, 1.531, 19.587], [4.43, 10.085, 23.334], [1.285, 8.341, 20.007], [7.14, 3.098, 18.251], [1.672, 4.818, 20.074], [8.247, 4.923, 18.681], [1.847, 1.336, 22.227], [9.683, 6.586, 23.33], [9.372, 6.802, 18.426], [5.727, 4.835, 23.703], [1.803, 3.07, 18.007], [4.43, 6.584, 23.333], [5.682, 3.084, 21.749], [8.137, 1.183, 18.439], [9.405, 7.25, 14.048], [6.766, 10.153, 18.103], [3.285, 8.335, 23.755], [4.259, 8.315, 19.717], [0.478, 1.336, 23.698], [6.837, 1.307, 20.138], [4.329, 2.867, 17.885], [9.227, 9.66, 18.794], [0.361, 3.251, 19.496], [2.958, 10.086, 21.943], [8.207, 10.086, 21.946], [5.726, 8.335, 23.708], [2.841, 8.243, 15.976], [5.503, 7.294, 15.405], [7.476, 1.155, 14.172], [0.01, 5.982, 15.947], [5.905, 2.953, 15.723], [0.337, 2.431, 15.663], [4.226, 6.658, 17.819], [1.46, 8.624, 13.724], [1.709, 6.443, 18.037], [2.845, 5.371, 14.083], [5.138, 3.624, 10.454], [7.82, 8.586, 16.2], [7.94, 10.354, 15.538]]}, "structure_after_r2SCAN": {"cell_angstrom": [10.5, 10.5, 29.0], "elements": "O O O Si O Si Si Si Si O O O Si O O Si O O Si O Si O O Si O Si O Si O Si O O O O O Si O O Si O Si O O O O O O Si O O O O O O O Si O Si Si Si Si O Si O O O O O Si O O O O Hf O Hf Hf O O O O O O O O O Hf Hf O O O Hf O Hf O O O O Hf O Hf O O O Hf O Hf Hf O O O O Hf Hf Hf O Hf Hf O Hf O O O Hf Hf Hf O O O Hf O Hf O O O O O O O O Hf O O O O Rb O Rb Rb Rb O Rb O Mg Rb O Mg", "tags": "1010011110010111110000110000100011111101010100100001000111101011010101002212212212222111212111222221221121112122122111121111221212211121211112221111111111111", "positions_angstrom": [[3.222, 5.573, 9.778], [8.64, 5.703, 7.521], [1.949, 9.73, 9.082], [5.654, 4.928, 6.711], [6.681, 10.021, 8.82], [5.338, 0.297, 8.532], [0.984, 3.802, 12.103], [3.865, 6.672, 10.825], [1.814, 4.948, 9.252], [6.353, 4.644, 8.157], [8.553, 8.902, 7.402], [1.734, 2.345, 12.283], [1.719, 0.686, 8.502], [8.308, 0.536, 12.026], [8.594, 5.764, 11.942], [9.429, 10.002, 11.431], [4.367, 9.562, 8.088], [0.443, 0.075, 11.735], [2.967, 1.622, 5.933], [2.766, 3.223, 5.622], [8.082, 9.222, 8.9], [2.188, 3.916, 7.99], [7.561, 7.987, 9.837], [1.738, 0.995, 11.397], [8.873, 7.211, 5.374], [7.969, 4.474, 8.368], [9.904, 9.843, 5.362], [2.728, 4.519, 6.575], [9.886, 3.49, 12.105], [0.227, 0.651, 5.903], [0.451, 7.987, 6.743], [4.494, 1.259, 5.439], [7.396, 3.16, 12.03], [9.21, 9.979, 9.793], [8.34, 4.28, 9.899], [3.186, 8.752, 8.869], [1.614, 1.554, 9.853], [6.995, 7.652, 12.453], [8.563, 2.838, 5.98], [3.155, 0.233, 11.766], [8.208, 5.837, 5.95], [4.671, 0.905, 9.862], [2.876, 1.287, 7.527], [5.682, 1.227, 12.151], [8.455, 3.114, 7.593], [5.592, 3.574, 5.846], [1.53, 4.734, 13.263], [9.53, 8.482, 6.189], [0.432, 0.506, 7.518], [6.58, 5.996, 5.903], [1.726, 0.815, 5.24], [3.349, 8.127, 10.332], [4.114, 5.325, 6.837], [0.811, 6.047, 8.529], [7.326, 1.817, 5.564], [8.563, 7.216, 12.778], [5.496, 9.289, 11.226], [4.74, 0.213, 11.347], [6.396, 7.929, 10.99], [1.43, 6.865, 7.277], [7.214, 1.601, 12.672], [1.761, 5.754, 6.126], [8.563, 4.215, 11.534], [1.165, 4.281, 10.536], [8.563, 4.352, 5.294], [3.694, 6.359, 12.341], [5.712, 1.647, 7.678], [5.468, 6.702, 10.465], [5.797, 2.002, 6.107], [9.373, 8.502, 12.038], [2.737, 7.598, 7.908], [9.898, 2.016, 5.598], [8.859, 4.258, 21.711], [10.333, 11.257, 23.095], [10.197, 4.76, 17.711], [10.335, 4.257, 23.095], [2.496, 9.507, 21.992], [7.478, 9.493, 19.76], [1.129, 6.005, 23.463], [3.609, 7.757, 21.708], [7.442, 7.56, 17.846], [6.33, 7.759, 21.514], [9.188, 2.508, 23.524], [3.937, 6.007, 23.522], [8.857, 7.76, 21.711], [4.663, 11.308, 17.809], [6.146, 4.223, 19.381], [3.482, 9.49, 17.748], [1.128, 9.508, 23.466], [10.251, 6.023, 19.886], [6.329, 11.257, 21.514], [6.059, 11.202, 19.378], [5.006, 5.949, 19.369], [1.078, 7.615, 19.4], [1.082, 4.256, 21.507], [6.377, 2.507, 23.47], [3.611, 4.257, 21.707], [9.188, 9.509, 23.524], [5.083, 4.256, 23.098], [4.981, 2.497, 19.741], [7.746, 2.508, 21.999], [3.936, 2.508, 23.521], [3.633, 5.822, 15.729], [2.124, 11.562, 17.73], [7.748, 6.008, 21.997], [9.097, 2.326, 16.269], [6.015, 7.759, 19.343], [1.016, 11.405, 19.368], [1.08, 11.256, 21.508], [7.465, 5.998, 19.936], [1.08, 7.758, 21.509], [9.189, 6.01, 23.523], [8.554, 9.396, 17.903], [7.744, 9.509, 22.001], [2.498, 6.006, 21.992], [2.311, 2.56, 19.872], [3.654, 5.964, 17.746], [3.631, 2.523, 18.275], [10.35, 2.654, 19.38], [5.08, 11.257, 23.098], [1.957, 9.513, 19.662], [7.673, 4.296, 18.019], [2.315, 5.993, 19.801], [8.834, 6.072, 18.478], [2.497, 2.508, 21.991], [10.333, 7.758, 23.095], [9.984, 7.911, 18.158], [6.378, 6.007, 23.468], [2.353, 4.212, 17.822], [5.081, 7.756, 23.098], [6.332, 4.256, 21.513], [8.758, 2.468, 18.175], [8.956, 7.015, 14.252], [7.365, 11.35, 17.779], [3.935, 9.507, 23.52], [4.923, 9.485, 19.55], [1.128, 2.508, 23.463], [7.486, 2.455, 19.866], [4.907, 4.047, 17.673], [9.871, 10.81, 18.483], [0.96, 4.373, 19.326], [3.608, 11.258, 21.708], [8.857, 11.258, 21.711], [6.376, 9.507, 23.473], [3.29, 9.524, 15.895], [5.883, 8.382, 15.245], [7.144, 1.658, 14.24], [0.567, 6.519, 15.762], [6.777, 4.311, 15.478], [1.02, 3.006, 15.692], [4.754, 7.801, 17.664], [0.682, 9.958, 15.132], [2.221, 7.55, 17.76], [3.054, 5.697, 13.969], [5.076, 3.606, 10.517], [8.494, 9.641, 15.99], [7.956, 11.403, 15.778]]}, "run_times": ["melt and quench of 2 cells with the learned potential PET-MAD, 64 runs (157 atoms): 2,213 to 6,063 s each on 4 vCPUs (AMD EPYC, Intel Xeon).", "r²SCAN relaxation, 122 runs (157 atoms): 121 to 1,077 s each on 16 vCPUs (AMD EPYC, Intel Xeon).", "HSE06 single point, 4 runs (157 atoms): 434 to 821 s each on 16 vCPUs (AMD EPYC, Intel Xeon)."]}